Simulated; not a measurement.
{"series": "A free film of a compound in the phase monoclinic (P2₁/c) with (001) faces, 6 layers of cations thick, in a 2×1 cell, at its crystal's own lattice, bare, doped with 1 × (2 Nd for the host's cation and 1 O vacancy) in the cell", "what_changes": "the compound", "about": "These values are gathered from the members' own records, and the series may have further members that aren't given here. A pair of members is compared in the methods that have both. The methods disagree on it if two put it in opposite orders, each by more than any stated margin, and it's otherwise too close to tell if one is within that margin. Signs are counted likewise. A percentage is null where the mean size is within the margin. Agreement between methods doesn't show that they're right.", "quantities": [{"quantity": "the segregation energy from the second to the top layer, in eV for each atom of the first-named dopant", "methods_and_checks": ["Single points, in VASP unless another code is named, on r²SCAN+rVV10 structures that the learned potential PET-MAD searched, at 0 K with static nuclei. One-shot HSE06 is HSE06's energy and levels on r²SCAN+rVV10's orbitals, without self-consistency. Each member is in the lowest form that was found to keep its phase and its dopants' depth, and their sites in those needn't be alike. r²SCAN+rVV10's segregation energies, against 4 estimated from annealed surfaces (Y in ZrO2 and Al2O3, Ca in MgO and Mg in Al2O3): 143% off on average (our mark is 50%), and 3 are too large in size; 4 of 4 have the right sign. This missed our marks. Their trends across dopants, and the solution energies, are unchecked. A search with twice the effort, from another seed, found a lower form, by over 0.05 eV a cell, in 3 of 35 of the dopants' depths that keep their phase. The largest gain was 1.05 eV a cell, or 70% of their mean solution energy."], "members": [{"member": "HfO2", "note": "Its record lists doubts. With the dopants in the middle, a lower form only narrowly fails our mark for keeping the phase, so no value here counts from there. ", "r²SCAN+rVV10": -0.443, "r²SCAN": -0.372, "PBEsol": -0.324, "LDA": -0.447, "one-shot HSE06": -0.269}, {"member": "ZrO2", "note": "Its record lists doubts. With the dopants in the middle, the bonds of a face's layer change by 0.32 Å, though the film passes our mark, so the values that count from it include that rearrangement.", "r²SCAN+rVV10": -0.15, "r²SCAN": -0.108, "PBEsol": -0.082, "LDA": -0.187, "one-shot HSE06": -0.057}, {"member": "Hf0.5Zr0.5O2", "note": "Its record lists doubts.", "r²SCAN+rVV10": -0.268, "r²SCAN": -0.217, "PBEsol": -0.178, "LDA": -0.274, "one-shot HSE06": -0.14}], "agreement": {"margin": 0.03, "all methods": {"on_each_member's_sign": {"agree": 3, "disagree": 0}, "on_each_pair's_order": {"agree": 3, "disagree": 0}}, "r²SCAN against r²SCAN+rVV10": {"on_each_member's_sign": {"agree": 3, "disagree": 0}, "on_each_pair's_order": {"agree": 3, "disagree": 0}, "mean_difference": 0.0547, "mean_absolute_difference_as_percent_of_the_mean_size": 19.0, "mean_absolute_difference_in_changes_between_members_as_percent_of_their_mean_size": 9.9}, "PBEsol against r²SCAN+rVV10": {"on_each_member's_sign": {"agree": 3, "disagree": 0}, "on_each_pair's_order": {"agree": 3, "disagree": 0}, "mean_difference": 0.0923, "mean_absolute_difference_as_percent_of_the_mean_size": 32.2, "mean_absolute_difference_in_changes_between_members_as_percent_of_their_mean_size": 17.4}, "LDA against r²SCAN+rVV10": {"on_each_member's_sign": {"agree": 3, "disagree": 0}, "on_each_pair's_order": {"agree": 3, "disagree": 0}, "mean_difference": -0.0157, "mean_absolute_difference_as_percent_of_the_mean_size": 5.5, "mean_absolute_difference_in_changes_between_members_as_percent_of_their_mean_size": 11.3}, "one-shot HSE06 against r²SCAN+rVV10": {"on_each_member's_sign": {"agree": 3, "disagree": 0}, "on_each_pair's_order": {"agree": 3, "disagree": 0}, "mean_difference": 0.132, "mean_absolute_difference_as_percent_of_the_mean_size": 45.9, "mean_absolute_difference_in_changes_between_members_as_percent_of_their_mean_size": 27.6}}}, {"quantity": "the solution energy in the top layer, against the dopants' and the host's own compounds, in eV for each atom of the first-named dopant", "methods_and_checks": ["Single points, in VASP unless another code is named, on r²SCAN+rVV10 structures that the learned potential PET-MAD searched, at 0 K with static nuclei. One-shot HSE06 is HSE06's energy and levels on r²SCAN+rVV10's orbitals, without self-consistency. Each member is in the lowest form that was found to keep its phase and its dopants' depth, and their sites in those needn't be alike. r²SCAN+rVV10's segregation energies, against 4 estimated from annealed surfaces (Y in ZrO2 and Al2O3, Ca in MgO and Mg in Al2O3): 143% off on average (our mark is 50%), and 3 are too large in size; 4 of 4 have the right sign. This missed our marks. Their trends across dopants, and the solution energies, are unchecked. A search with twice the effort, from another seed, found a lower form, by over 0.05 eV a cell, in 3 of 35 of the dopants' depths that keep their phase. The largest gain was 1.05 eV a cell, or 70% of their mean solution energy."], "members": [{"member": "HfO2", "note": "Its record lists doubts. With the dopants in the middle, a lower form only narrowly fails our mark for keeping the phase, so no value here counts from there. ", "r²SCAN+rVV10": -0.664, "r²SCAN": -0.597, "PBEsol": -0.605, "LDA": -0.772, "one-shot HSE06": -0.577}, {"member": "ZrO2", "note": "Its record lists doubts. With the dopants in the middle, the bonds of a face's layer change by 0.32 Å, though the film passes our mark, so the values that count from it include that rearrangement.", "r²SCAN+rVV10": -0.377, "r²SCAN": -0.339, "PBEsol": -0.346, "LDA": -0.485, "one-shot HSE06": -0.348}, {"member": "Hf0.5Zr0.5O2", "note": "Its record lists doubts.", "r²SCAN+rVV10": -0.547, "r²SCAN": -0.49, "PBEsol": -0.535, "LDA": -0.689, "one-shot HSE06": -0.5}], "agreement": {"margin": 0.03, "all methods": {"on_each_member's_sign": {"agree": 3, "disagree": 0}, "on_each_pair's_order": {"agree": 3, "disagree": 0}}, "r²SCAN against r²SCAN+rVV10": {"on_each_member's_sign": {"agree": 3, "disagree": 0}, "on_each_pair's_order": {"agree": 3, "disagree": 0}, "mean_difference": 0.054, "mean_absolute_difference_as_percent_of_the_mean_size": 10.2, "mean_absolute_difference_in_changes_between_members_as_percent_of_their_mean_size": 10.1}, "PBEsol against r²SCAN+rVV10": {"on_each_member's_sign": {"agree": 3, "disagree": 0}, "on_each_pair's_order": {"agree": 3, "disagree": 0}, "mean_difference": 0.034, "mean_absolute_difference_as_percent_of_the_mean_size": 6.4, "mean_absolute_difference_in_changes_between_members_as_percent_of_their_mean_size": 16.4}, "LDA against r²SCAN+rVV10": {"on_each_member's_sign": {"agree": 3, "disagree": 0}, "on_each_pair's_order": {"agree": 3, "disagree": 0}, "mean_difference": -0.119, "mean_absolute_difference_as_percent_of_the_mean_size": 22.5, "mean_absolute_difference_in_changes_between_members_as_percent_of_their_mean_size": 11.8}, "one-shot HSE06 against r²SCAN+rVV10": {"on_each_member's_sign": {"agree": 3, "disagree": 0}, "on_each_pair's_order": {"agree": 3, "disagree": 0}, "mean_difference": 0.0543, "mean_absolute_difference_as_percent_of_the_mean_size": 10.3, "mean_absolute_difference_in_changes_between_members_as_percent_of_their_mean_size": 20.2}}}, {"quantity": "the segregation energy from the middle to the top layer, in eV for each atom of the first-named dopant", "methods_and_checks": ["Single points, in VASP unless another code is named, on r²SCAN+rVV10 structures that the learned potential PET-MAD searched, at 0 K with static nuclei. One-shot HSE06 is HSE06's energy and levels on r²SCAN+rVV10's orbitals, without self-consistency. Each member is in the lowest form that was found to keep its phase and its dopants' depth, and their sites in those needn't be alike. r²SCAN+rVV10's segregation energies, against 4 estimated from annealed surfaces (Y in ZrO2 and Al2O3, Ca in MgO and Mg in Al2O3): 143% off on average (our mark is 50%), and 3 are too large in size; 4 of 4 have the right sign. This missed our marks. Their trends across dopants, and the solution energies, are unchecked. A search with twice the effort, from another seed, found a lower form, by over 0.05 eV a cell, in 3 of 35 of the dopants' depths that keep their phase. The largest gain was 1.05 eV a cell, or 70% of their mean solution energy."], "members": [{"member": "ZrO2", "note": "Its record lists doubts. With the dopants in the middle, the bonds of a face's layer change by 0.32 Å, though the film passes our mark, so the values that count from it include that rearrangement.", "r²SCAN+rVV10": -0.664, "r²SCAN": -0.665, "PBEsol": -0.64, "LDA": -0.709, "one-shot HSE06": -0.697}, {"member": "Hf0.5Zr0.5O2", "note": "Its record lists doubts.", "r²SCAN+rVV10": -0.951, "r²SCAN": -0.904, "PBEsol": -0.898, "LDA": -0.999, "one-shot HSE06": -0.867}], "agreement": {"margin": 0.03, "all methods": {"on_each_member's_sign": {"agree": 2, "disagree": 0}, "on_each_pair's_order": {"agree": 1, "disagree": 0}}, "r²SCAN against r²SCAN+rVV10": {"on_each_member's_sign": {"agree": 2, "disagree": 0}, "on_each_pair's_order": {"agree": 1, "disagree": 0}, "mean_difference": 0.023, "mean_absolute_difference_as_percent_of_the_mean_size": 3.0, "mean_absolute_difference_in_changes_between_members_as_percent_of_their_mean_size": 16.7}, "PBEsol against r²SCAN+rVV10": {"on_each_member's_sign": {"agree": 2, "disagree": 0}, "on_each_pair's_order": {"agree": 1, "disagree": 0}, "mean_difference": 0.0385, "mean_absolute_difference_as_percent_of_the_mean_size": 4.8, "mean_absolute_difference_in_changes_between_members_as_percent_of_their_mean_size": 10.1}, "LDA against r²SCAN+rVV10": {"on_each_member's_sign": {"agree": 2, "disagree": 0}, "on_each_pair's_order": {"agree": 1, "disagree": 0}, "mean_difference": -0.0465, "mean_absolute_difference_as_percent_of_the_mean_size": 5.8, "mean_absolute_difference_in_changes_between_members_as_percent_of_their_mean_size": 1.0}, "one-shot HSE06 against r²SCAN+rVV10": {"on_each_member's_sign": {"agree": 2, "disagree": 0}, "on_each_pair's_order": {"agree": 1, "disagree": 0}, "mean_difference": 0.0255, "mean_absolute_difference_as_percent_of_the_mean_size": 7.2, "mean_absolute_difference_in_changes_between_members_as_percent_of_their_mean_size": 40.8}}}, {"quantity": "the segregation energy from the middle to the second layer, in eV for each atom of the first-named dopant", "methods_and_checks": ["Single points, in VASP unless another code is named, on r²SCAN+rVV10 structures that the learned potential PET-MAD searched, at 0 K with static nuclei. One-shot HSE06 is HSE06's energy and levels on r²SCAN+rVV10's orbitals, without self-consistency. Each member is in the lowest form that was found to keep its phase and its dopants' depth, and their sites in those needn't be alike. r²SCAN+rVV10's segregation energies, against 4 estimated from annealed surfaces (Y in ZrO2 and Al2O3, Ca in MgO and Mg in Al2O3): 143% off on average (our mark is 50%), and 3 are too large in size; 4 of 4 have the right sign. This missed our marks. Their trends across dopants, and the solution energies, are unchecked. A search with twice the effort, from another seed, found a lower form, by over 0.05 eV a cell, in 3 of 35 of the dopants' depths that keep their phase. The largest gain was 1.05 eV a cell, or 70% of their mean solution energy."], "members": [{"member": "ZrO2", "note": "Its record lists doubts. With the dopants in the middle, the bonds of a face's layer change by 0.32 Å, though the film passes our mark, so the values that count from it include that rearrangement.", "r²SCAN+rVV10": -0.514, "r²SCAN": -0.557, "PBEsol": -0.558, "LDA": -0.522, "one-shot HSE06": -0.64}, {"member": "Hf0.5Zr0.5O2", "note": "Its record lists doubts.", "r²SCAN+rVV10": -0.683, "r²SCAN": -0.687, "PBEsol": -0.72, "LDA": -0.726, "one-shot HSE06": -0.728}], "agreement": {"margin": 0.03, "all methods": {"on_each_member's_sign": {"agree": 2, "disagree": 0}, "on_each_pair's_order": {"agree": 1, "disagree": 0}}, "r²SCAN against r²SCAN+rVV10": {"on_each_member's_sign": {"agree": 2, "disagree": 0}, "on_each_pair's_order": {"agree": 1, "disagree": 0}, "mean_difference": -0.0235, "mean_absolute_difference_as_percent_of_the_mean_size": 3.9, "mean_absolute_difference_in_changes_between_members_as_percent_of_their_mean_size": 23.1}, "PBEsol against r²SCAN+rVV10": {"on_each_member's_sign": {"agree": 2, "disagree": 0}, "on_each_pair's_order": {"agree": 1, "disagree": 0}, "mean_difference": -0.0405, "mean_absolute_difference_as_percent_of_the_mean_size": 6.8, "mean_absolute_difference_in_changes_between_members_as_percent_of_their_mean_size": 4.1}, "LDA against r²SCAN+rVV10": {"on_each_member's_sign": {"agree": 2, "disagree": 0}, "on_each_pair's_order": {"agree": 1, "disagree": 0}, "mean_difference": -0.0255, "mean_absolute_difference_as_percent_of_the_mean_size": 4.3, "mean_absolute_difference_in_changes_between_members_as_percent_of_their_mean_size": 20.7}, "one-shot HSE06 against r²SCAN+rVV10": {"on_each_member's_sign": {"agree": 2, "disagree": 0}, "on_each_pair's_order": {"agree": 1, "disagree": 0}, "mean_difference": -0.0855, "mean_absolute_difference_as_percent_of_the_mean_size": 14.3, "mean_absolute_difference_in_changes_between_members_as_percent_of_their_mean_size": 47.9}}}, {"quantity": "the solution energy in the middle, against the dopants' and the host's own compounds, in eV for each atom of the first-named dopant", "methods_and_checks": ["Single points, in VASP unless another code is named, on r²SCAN+rVV10 structures that the learned potential PET-MAD searched, at 0 K with static nuclei. One-shot HSE06 is HSE06's energy and levels on r²SCAN+rVV10's orbitals, without self-consistency. Each member is in the lowest form that was found to keep its phase and its dopants' depth, and their sites in those needn't be alike. r²SCAN+rVV10's segregation energies, against 4 estimated from annealed surfaces (Y in ZrO2 and Al2O3, Ca in MgO and Mg in Al2O3): 143% off on average (our mark is 50%), and 3 are too large in size; 4 of 4 have the right sign. This missed our marks. Their trends across dopants, and the solution energies, are unchecked. A search with twice the effort, from another seed, found a lower form, by over 0.05 eV a cell, in 3 of 35 of the dopants' depths that keep their phase. The largest gain was 1.05 eV a cell, or 70% of their mean solution energy."], "members": [{"member": "ZrO2", "note": "Its record lists doubts. With the dopants in the middle, the bonds of a face's layer change by 0.32 Å, though the film passes our mark, so the values that count from it include that rearrangement.", "r²SCAN+rVV10": 0.287, "r²SCAN": 0.326, "PBEsol": 0.294, "LDA": 0.224, "one-shot HSE06": 0.349}, {"member": "Hf0.5Zr0.5O2", "note": "Its record lists doubts.", "r²SCAN+rVV10": 0.403, "r²SCAN": 0.414, "PBEsol": 0.363, "LDA": 0.31, "one-shot HSE06": 0.367}], "agreement": {"margin": 0.03, "all methods": {"on_each_member's_sign": {"agree": 2, "disagree": 0}, "on_each_pair's_order": {"agree": 0, "disagree": 0, "too_close_to_tell": 1}}, "r²SCAN against r²SCAN+rVV10": {"on_each_member's_sign": {"agree": 2, "disagree": 0}, "on_each_pair's_order": {"agree": 1, "disagree": 0}, "mean_difference": 0.025, "mean_absolute_difference_as_percent_of_the_mean_size": 7.2, "mean_absolute_difference_in_changes_between_members_as_percent_of_their_mean_size": 24.1}, "PBEsol against r²SCAN+rVV10": {"on_each_member's_sign": {"agree": 2, "disagree": 0}, "on_each_pair's_order": {"agree": 1, "disagree": 0}, "mean_difference": -0.0165, "mean_absolute_difference_as_percent_of_the_mean_size": 6.8, "mean_absolute_difference_in_changes_between_members_as_percent_of_their_mean_size": 40.5}, "LDA against r²SCAN+rVV10": {"on_each_member's_sign": {"agree": 2, "disagree": 0}, "on_each_pair's_order": {"agree": 1, "disagree": 0}, "mean_difference": -0.078, "mean_absolute_difference_as_percent_of_the_mean_size": 22.6, "mean_absolute_difference_in_changes_between_members_as_percent_of_their_mean_size": 25.9}, "one-shot HSE06 against r²SCAN+rVV10": {"on_each_member's_sign": {"agree": 2, "disagree": 0}, "on_each_pair's_order": {"agree": 0, "disagree": 0, "too_close_to_tell": 1}, "mean_difference": 0.013, "mean_absolute_difference_as_percent_of_the_mean_size": 14.2, "mean_absolute_difference_in_changes_between_members_as_percent_of_their_mean_size": 84.5}}}]}